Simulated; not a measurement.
{"material": "amorphous BeSiO₃ on 4H-SiC", "family": "amorphous insulators on GaN and silicon carbide", "design": {"channel": "4H-SiC", "host": "Be", "guest": "Si", "share": 0.5, "nitrogen": 0}, "what": "one periodic stack of amorphous BeSiO₃ and 4H-SiC(0001), with two interfaces", "formula": "Be24C120H24O84Si144", "method": "Quenched from the melt with the learned potential PET-MAD, and partly relaxed in r²SCAN with the channel's inner planes held. The barriers use this stack's line-up, HSE06 edges for the channel, and dielectric-dependent PBE0 edges for the vibrating glass. The channel is two mirrored halves, whose backs are capped with hydrogen and face each other across a gap.", "check_against_measurements": {"summary": "Barriers for holes were compared with 18 photoemission values from three groups, mostly of simple oxides on GaN. A change of insulator within one group's values was 0.63 eV off, against 1.03 eV for predicting no change, but among the metal oxides alone it was hardly better than predicting no change. Barriers for electrons failed the same check (1.6 eV off, no better than no change), and oxynitrides, the interface's own dipole and the other properties are unchecked.", "properties": {"barrier for holes": {"bar": "missed, with an error in a change of 0.63 eV, where 0.5 was allowed and predicting no change gives 1.03", "least_change_taken_as_resolved": "0.65 eV"}}, "failed": {"barrier for electrons": "an error in a change of 1.63 eV, against a bar of 0.50 and 1.60 for predicting no change"}}, "known_limit": "Against 12 measured cases on GaN and SiC, ten of this method's conduction edges were within about 0.8 eV, as often high as low. MgO's was about 3 eV too low, and that of an oxide of Al and Ti 1.5 eV too high. So a change in the barrier for electrons between insulators was no better than predicting none.", "caveats": ["By our own rule, a cell is partly crystallised if its cations' strongest Bragg peak is over half a perfect crystal's. Glassy ones have 0.15 to 0.4 of it, and some lie between.", "The hybrid's gaps of these glasses can miss those of real films by about 2 eV either way. Silica's is 9.9 eV against a measured 8.9 (Afanas'ev and Stesmans, 2000), and MgO's barriers on GaN are 2.3 eV for holes and 0.1 for electrons, against a measured 1.2 and 2.8 (Supardan and colleagues, 2019)."], "against_photoemission": "This very pair wasn't compared. In the check's SiO₂ on 4H-SiC, the insulator's conduction edge over the channel's valence edge is 0.13 eV above one group's measured value, and the barrier for holes is 0.88 eV above one group's measured value. This design may miss by another amount.", "quench_ps": 13.8, "partly_crystallised": false, "strongest_bragg_peak_of_the_cations": 0.173, "barriers_ev": {"electrons": 2.892, "holes": 2.953}, "r2scan_gap_at_one_k_point_ev": 2.857, "largest_force_left_ev_angstrom": 0.056, "structure_from_learned_potential": {"lattice_angstrom": [[9.228, 5.328, 0.0], [-9.228, 5.328, 0.0], [0.0, 0.0, 45.682]], "sites_fractional": [["Si", 0.9977, 0.5019, 0.5983], ["Si", 0.1701, 0.839, 0.6001], ["Si", 0.001, 0.0044, 0.6011], ["Si", 0.1671, 0.3385, 0.6009], ["Si", 0.3284, 0.6654, 0.5994], ["Si", 0.3401, 0.1681, 0.6005], ["Si", 0.5039, 0.5003, 0.6012], ["Si", 0.662, 0.8369, 0.5982], ["Si", 0.4964, 0.0016, 0.5961], ["Si", 0.6717, 0.3414, 0.5994], ["Si", 0.8372, 0.6814, 0.6011], ["Si", 0.8272, 0.1638, 0.6001], ["C", 0.1639, 0.6676, 0.5858], ["C", 0.3329, 0.0024, 0.5843], ["C", 0.1705, 0.1718, 0.5883], ["C", 0.3358, 0.5016, 0.5869], ["C", 0.4943, 0.8326, 0.5848], ["C", 0.5032, 0.3355, 0.5861], ["C", 0.6667, 0.671, 0.5869], ["C", 0.833, 0.0021, 0.5861], ["C", 0.6667, 0.1708, 0.5858], ["C", 0.8353, 0.5094, 0.5866], ["C", 0.0035, 0.8398, 0.5864], ["C", 0.9961, 0.3319, 0.5867], ["Si", 0.1661, 0.667, 0.5446], ["Si", 0.3329, 0.0004, 0.5439], ["Si", 0.1676, 0.1678, 0.5457], ["Si", 0.334, 0.5, 0.5452], ["Si", 0.4984, 0.8324, 0.544], ["Si", 0.5002, 0.3333, 0.5449], ["Si", 0.6667, 0.6673, 0.5451], ["Si", 0.8337, 0.0005, 0.5448], ["Si", 0.6669, 0.1678, 0.5443], ["Si", 0.8338, 0.5024, 0.5448], ["Si", 0.0005, 0.8343, 0.5451], ["Si", 0.9991, 0.3324, 0.5449], ["C", 0.1667, 0.5, 0.5311], ["C", 0.3333, 0.8333, 0.5311], ["C", 0.1667, 1.0, 0.5311], ["C", 0.3333, 0.3333, 0.5311], ["C", 0.5, 0.6667, 0.5311], ["C", 0.5, 0.1667, 0.5311], ["C", 0.6667, 0.5, 0.5311], ["C", 0.8333, 0.8333, 0.5311], ["C", 0.6667, 1.0, 0.5311], ["C", 0.8333, 0.3333, 0.5311], ["C", 0.0, 0.6667, 0.5311], ["C", 0.0, 0.1667, 0.5311], ["Si", 0.1667, 0.5, 0.4897], ["Si", 0.3333, 0.8333, 0.4897], ["Si", 0.1667, 1.0, 0.4897], ["Si", 0.3333, 0.3333, 0.4897], ["Si", 0.5, 0.6667, 0.4897], ["Si", 0.5, 0.1667, 0.4897], ["Si", 0.6667, 0.5, 0.4897], ["Si", 0.8333, 0.8333, 0.4897], ["Si", 0.6667, 1.0, 0.4897], ["Si", 0.8333, 0.3333, 0.4897], ["Si", 0.0, 0.6667, 0.4897], ["Si", 0.0, 0.1667, 0.4897], ["C", 0.1667, 0.6667, 0.4758], ["C", 0.3333, 0.0, 0.4758], ["C", 0.1667, 0.1667, 0.4758], ["C", 0.3333, 0.5, 0.4758], ["C", 0.5, 0.8333, 0.4758], ["C", 0.5, 0.3333, 0.4758], ["C", 0.6667, 0.6667, 0.4758], ["C", 0.8333, 0.0, 0.4758], ["C", 0.6667, 0.1667, 0.4758], ["C", 0.8333, 0.5, 0.4758], ["C", 0.0, 0.8333, 0.4758], ["C", 0.0, 0.3333, 0.4758], ["Si", 0.1667, 0.6667, 0.4345], ["Si", 0.3333, 0.0, 0.4345], ["Si", 0.1667, 0.1667, 0.4345], ["Si", 0.3333, 0.5, 0.4345], ["Si", 0.5, 0.8333, 0.4345], ["Si", 0.5, 0.3333, 0.4345], ["Si", 0.6667, 0.6667, 0.4345], ["Si", 0.8333, 0.0, 0.4345], ["Si", 0.6667, 0.1667, 0.4345], ["Si", 0.8333, 0.5, 0.4345], ["Si", 0.0, 0.8333, 0.4345], ["Si", 0.0, 0.3333, 0.4345], ["C", 1.0, 0.5, 0.4209], ["C", 0.1667, 0.8333, 0.4209], ["C", 0.0, 0.0, 0.4209], ["C", 0.1667, 0.3333, 0.4209], ["C", 0.3333, 0.6667, 0.4209], ["C", 0.3333, 0.1667, 0.4209], ["C", 0.5, 0.5, 0.4209], ["C", 0.6667, 0.8333, 0.4209], ["C", 0.5, 1.0, 0.4209], ["C", 0.6667, 0.3333, 0.4209], ["C", 0.8333, 0.6667, 0.4209], ["C", 0.8333, 0.1667, 0.4209], ["Si", 1.0, 0.5, 0.3794], ["Si", 0.1667, 0.8333, 0.3794], ["Si", 0.0, 0.0, 0.3794], ["Si", 0.1667, 0.3333, 0.3794], ["Si", 0.3333, 0.6667, 0.3794], ["Si", 0.3333, 0.1667, 0.3794], ["Si", 0.5, 0.5, 0.3794], ["Si", 0.6667, 0.8333, 0.3794], ["Si", 0.5, 1.0, 0.3794], ["Si", 0.6667, 0.3333, 0.3794], ["Si", 0.8333, 0.6667, 0.3794], ["Si", 0.8333, 0.1667, 0.3794], ["C", 0.1667, 0.6667, 0.3656], ["C", 0.3333, 0.0, 0.3656], ["C", 0.1667, 0.1667, 0.3656], ["C", 0.3333, 0.5, 0.3656], ["C", 0.5, 0.8333, 0.3656], ["C", 0.5, 0.3333, 0.3656], ["C", 0.6667, 0.6667, 0.3656], ["C", 0.8333, 0.0, 0.3656], ["C", 0.6667, 0.1667, 0.3656], ["C", 0.8333, 0.5, 0.3656], ["C", 0.0, 0.8333, 0.3656], ["C", 0.0, 0.3333, 0.3656], ["H", 0.1667, 0.6667, 0.3422], ["H", 0.3333, 0.0, 0.3422], ["H", 0.1667, 0.1667, 0.3422], ["H", 0.3333, 0.5, 0.3422], ["H", 0.5, 0.8333, 0.3422], ["H", 0.5, 0.3333, 0.3422], ["H", 0.6667, 0.6667, 0.3422], ["H", 0.8333, 0.0, 0.3422], ["H", 0.6667, 0.1667, 0.3422], ["H", 0.8333, 0.5, 0.3422], ["H", 0.0, 0.8333, 0.3422], ["H", 0.0, 0.3333, 0.3422], ["Si", 0.0028, 0.5002, 0.0015], ["Si", 0.171, 0.8338, 0.0008], ["Si", 0.9931, 0.0017, 0.0028], ["Si", 0.1613, 0.3303, 0.0009], ["Si", 0.3306, 0.6686, 0.0006], ["Si", 0.319, 0.1597, 0.9987], ["Si", 0.4879, 0.502, 0.9959], ["Si", 0.6674, 0.8349, 0.9969], ["Si", 0.5023, 0.0078, 0.9996], ["Si", 0.6648, 0.3352, 0.0012], ["Si", 0.8371, 0.6619, 0.9984], ["Si", 0.8277, 0.1678, 0.0008], ["C", 0.1682, 0.6693, 0.0155], ["C", 0.3336, 0.0033, 0.0133], ["C", 0.163, 0.1664, 0.0156], ["C", 0.3283, 0.5008, 0.0133], ["C", 0.5004, 0.8357, 0.0117], ["C", 0.4911, 0.3339, 0.0102], ["C", 0.6647, 0.6645, 0.0099], ["C", 0.8249, 0.9982, 0.0143], ["C", 0.664, 0.169, 0.0156], ["C", 0.833, 0.499, 0.0146], ["C", 0.9998, 0.8335, 0.0126], ["C", 0.9968, 0.3303, 0.0143], ["Si", 0.1674, 0.6673, 0.0559], ["Si", 0.3337, 0.0011, 0.055], ["Si", 0.1666, 0.1668, 0.0559], ["Si", 0.3327, 0.5001, 0.0549], ["Si", 0.5007, 0.8342, 0.0544], ["Si", 0.4977, 0.3337, 0.0539], ["Si", 0.666, 0.6659, 0.0536], ["Si", 0.8309, 0.9992, 0.0553], ["Si", 0.6663, 0.167, 0.0558], ["Si", 0.8333, 0.4999, 0.0554], ["Si", 0.9998, 0.8327, 0.0548], ["Si", 0.9993, 0.3324, 0.0554], ["C", 0.1667, 0.5, 0.0688], ["C", 0.3333, 0.8333, 0.0688], ["C", 0.1667, 1.0, 0.0688], ["C", 0.3333, 0.3333, 0.0688], ["C", 0.5, 0.6667, 0.0688], ["C", 0.5, 0.1667, 0.0688], ["C", 0.6667, 0.5, 0.0688], ["C", 0.8333, 0.8333, 0.0688], ["C", 0.6667, 1.0, 0.0688], ["C", 0.8333, 0.3333, 0.0688], ["C", 0.0, 0.6667, 0.0688], ["C", 0.0, 0.1667, 0.0688], ["Si", 0.1667, 0.5, 0.1102], ["Si", 0.3333, 0.8333, 0.1102], ["Si", 0.1667, 1.0, 0.1102], ["Si", 0.3333, 0.3333, 0.1102], ["Si", 0.5, 0.6667, 0.1102], ["Si", 0.5, 0.1667, 0.1102], ["Si", 0.6667, 0.5, 0.1102], ["Si", 0.8333, 0.8333, 0.1102], ["Si", 0.6667, 1.0, 0.1102], ["Si", 0.8333, 0.3333, 0.1102], ["Si", 0.0, 0.6667, 0.1102], ["Si", 0.0, 0.1667, 0.1102], ["C", 0.1667, 0.6667, 0.124], ["C", 0.3333, 0.0, 0.124], ["C", 0.1667, 0.1667, 0.124], ["C", 0.3333, 0.5, 0.124], ["C", 0.5, 0.8333, 0.124], ["C", 0.5, 0.3333, 0.124], ["C", 0.6667, 0.6667, 0.124], ["C", 0.8333, 0.0, 0.124], ["C", 0.6667, 0.1667, 0.124], ["C", 0.8333, 0.5, 0.124], ["C", 0.0, 0.8333, 0.124], ["C", 0.0, 0.3333, 0.124], ["Si", 0.1667, 0.6667, 0.1654], ["Si", 0.3333, 0.0, 0.1654], ["Si", 0.1667, 0.1667, 0.1654], ["Si", 0.3333, 0.5, 0.1654], ["Si", 0.5, 0.8333, 0.1654], ["Si", 0.5, 0.3333, 0.1654], ["Si", 0.6667, 0.6667, 0.1654], ["Si", 0.8333, 0.0, 0.1654], ["Si", 0.6667, 0.1667, 0.1654], ["Si", 0.8333, 0.5, 0.1654], ["Si", 0.0, 0.8333, 0.1654], ["Si", 0.0, 0.3333, 0.1654], ["C", 1.0, 0.5, 0.179], ["C", 0.1667, 0.8333, 0.179], ["C", 0.0, 0.0, 0.179], ["C", 0.1667, 0.3333, 0.179], ["C", 0.3333, 0.6667, 0.179], ["C", 0.3333, 0.1667, 0.179], ["C", 0.5, 0.5, 0.179], ["C", 0.6667, 0.8333, 0.179], ["C", 0.5, 1.0, 0.179], ["C", 0.6667, 0.3333, 0.179], ["C", 0.8333, 0.6667, 0.179], ["C", 0.8333, 0.1667, 0.179], ["Si", 1.0, 0.5, 0.2205], ["Si", 0.1667, 0.8333, 0.2205], ["Si", 0.0, 0.0, 0.2205], ["Si", 0.1667, 0.3333, 0.2205], ["Si", 0.3333, 0.6667, 0.2205], ["Si", 0.3333, 0.1667, 0.2205], ["Si", 0.5, 0.5, 0.2205], ["Si", 0.6667, 0.8333, 0.2205], ["Si", 0.5, 1.0, 0.2205], ["Si", 0.6667, 0.3333, 0.2205], ["Si", 0.8333, 0.6667, 0.2205], ["Si", 0.8333, 0.1667, 0.2205], ["C", 0.1667, 0.6667, 0.2343], ["C", 0.3333, 0.0, 0.2343], ["C", 0.1667, 0.1667, 0.2343], ["C", 0.3333, 0.5, 0.2343], ["C", 0.5, 0.8333, 0.2343], ["C", 0.5, 0.3333, 0.2343], ["C", 0.6667, 0.6667, 0.2343], ["C", 0.8333, 0.0, 0.2343], ["C", 0.6667, 0.1667, 0.2343], ["C", 0.8333, 0.5, 0.2343], ["C", 0.0, 0.8333, 0.2343], ["C", 0.0, 0.3333, 0.2343], ["H", 0.1667, 0.6667, 0.2577], ["H", 0.3333, 0.0, 0.2577], ["H", 0.1667, 0.1667, 0.2577], ["H", 0.3333, 0.5, 0.2577], ["H", 0.5, 0.8333, 0.2577], ["H", 0.5, 0.3333, 0.2577], ["H", 0.6667, 0.6667, 0.2577], ["H", 0.8333, 0.0, 0.2577], ["H", 0.6667, 0.1667, 0.2577], ["H", 0.8333, 0.5, 0.2577], ["H", 0.0, 0.8333, 0.2577], ["H", 0.0, 0.3333, 0.2577], ["O", 0.2065, 0.1623, 0.6747], ["Be", 0.1006, 0.2965, 0.814], ["Si", 0.8404, 0.7612, 0.6703], ["O", 0.4736, 0.9236, 0.8234], ["O", 0.2385, 0.5227, 0.9161], ["O", 0.3582, 0.6233, 0.7549], ["O", 0.8444, 0.3993, 0.6873], ["Si", 0.9502, 0.6885, 0.9333], ["O", 0.2448, 0.1548, 0.8682], ["O", 0.5153, 0.6839, 0.9161], ["O", 0.8253, 0.9054, 0.78], ["O", 0.6608, 0.9744, 0.9126], ["O", 0.2579, 0.915, 0.856], ["O", 0.367, 0.1496, 0.6352], ["O", 0.8354, 0.6208, 0.9072], ["O", 0.7844, 0.6065, 0.6858], ["Si", 0.2596, 0.2983, 0.8527], ["Si", 0.6715, 0.1862, 0.9513], ["O", 0.1641, 0.3109, 0.9649], ["Be", 0.3412, 0.9912, 0.6463], ["O", 0.8044, 0.8419, 0.9074], ["Be", 0.2271, 0.1133, 0.8027], ["Si", 0.8076, 0.0215, 0.8006], ["O", 0.7868, 0.1411, 0.6367], ["O", 0.1807, 0.9464, 0.8045], ["O", 0.1193, 0.3239, 0.8515], ["O", 0.4983, 0.9975, 0.6333], ["Be", 0.077, 0.031, 0.6636], ["O", 0.4049, 0.4481, 0.8644], ["Be", 0.5553, 0.2834, 0.7174], ["O", 0.9921, 0.0048, 0.6361], ["O", 0.1457, 0.5217, 0.6838], ["O", 0.9797, 0.5979, 0.7226], ["O", 0.7451, 0.8299, 0.6791], ["Be", 0.8414, 0.4032, 0.6541], ["Be", 0.6668, 0.512, 0.7605], ["O", 0.6244, 0.6372, 0.7593], ["O", 0.3707, 0.2215, 0.719], ["Be", 0.0878, 0.7121, 0.7443], ["O", 0.5786, 0.1963, 0.8045], ["O", 0.5979, 0.9688, 0.683], ["O", 0.5271, 0.318, 0.6801], ["Be", 0.4282, 0.9683, 0.8543], ["O", 0.8479, 0.4127, 0.8274], ["O", 0.5061, 0.7086, 0.8032], ["O", 0.8082, 0.1739, 0.9653], ["Be", 0.34, 0.7754, 0.7524], ["O", 0.1987, 0.8603, 0.6348], ["O", 0.9972, 0.4881, 0.6356], ["Si", 0.536, 0.0365, 0.7938], ["O", 0.6419, 0.8576, 0.6332], ["O", 0.2432, 0.254, 0.8173], ["O", 0.2626, 0.125, 0.9628], ["O", 0.7021, 0.4679, 0.7881], ["Be", 0.1588, 0.6592, 0.9537], ["O", 0.6989, 0.3668, 0.6357], ["Be", 0.5849, 0.4052, 0.6519], ["O", 0.4514, 0.5129, 0.9601], ["O", 0.0757, 0.4245, 0.7368], ["Si", 0.0296, 0.914, 0.7226], ["O", 0.197, 0.8251, 0.9655], ["Si", 0.1258, 0.1541, 0.9507], ["Si", 0.2454, 0.1996, 0.7427], ["Be", 0.1166, 0.5527, 0.9032], ["O", 0.5685, 0.1468, 0.7207], ["O", 0.2808, 0.1293, 0.7702], ["O", 0.6627, 0.6439, 0.8695], ["Si", 0.5495, 0.8166, 0.8301], ["Si", 0.8199, 0.5099, 0.7078], ["O", 0.3237, 0.6669, 0.9631], ["Be", 0.0468, 0.4879, 0.7102], ["O", 0.086, 0.0832, 0.7291], ["O", 0.0363, 0.5171, 0.9676], ["O", 0.596, 0.3832, 0.842], ["O", 0.67, 0.3256, 0.9658], ["Be", 0.2005, 0.9396, 0.9399], ["O", 0.1527, 0.4545, 0.7933], ["Be", 0.9874, 0.3193, 0.8678], ["Si", 0.6811, 0.3661, 0.8154], ["Si", 0.3733, 0.5815, 0.9384], ["O", 0.672, 0.8362, 0.9607], ["O", 0.6826, 0.0418, 0.7835], ["O", 0.1393, 0.8766, 0.7401], ["Si", 0.6909, 0.1149, 0.8918], ["O", 0.0251, 0.4926, 0.8731], ["O", 0.847, 0.1949, 0.877], ["Be", 0.667, 0.8758, 0.6998], ["O", 0.1035, 0.6608, 0.824], ["Be", 0.2524, 0.9637, 0.7722], ["O", 0.0119, 0.8952, 0.88], ["O", 0.0806, 0.12, 0.9176], ["Be", 0.1405, 0.598, 0.7959], ["O", 0.0077, 0.8857, 0.6854], ["O", 0.7241, 0.9319, 0.8305], ["O", 0.8702, 0.7972, 0.7338], ["Be", 0.49, 0.6456, 0.7736], ["O", 0.0805, 0.6519, 0.9232], ["O", 0.9857, 0.0296, 0.9683], ["Si", 0.9635, 0.5538, 0.8461], ["O", 0.2982, 0.6464, 0.635], ["O", 0.6662, 0.8725, 0.7322], ["O", 0.5244, 0.0399, 0.9641], ["Be", 0.5055, 0.6369, 0.8772], ["Be", 0.1714, 0.8375, 0.8269], ["O", 0.9577, 0.1639, 0.8048], ["O", 0.1755, 0.6919, 0.7677], ["Be", 0.98, 0.9518, 0.9121], ["Si", 0.2053, 0.4644, 0.7583], ["O", 0.6857, 0.2203, 0.9174], ["Si", 0.4742, 0.9947, 0.7055], ["O", 0.8461, 0.7107, 0.6366], ["O", 0.8564, 0.6414, 0.9636], ["O", 0.4801, 0.7451, 0.8606], ["Si", 0.1596, 0.5072, 0.6505], ["O", 0.2706, 0.9923, 0.9102], ["O", 0.5216, 0.4863, 0.6359], ["O", 0.3704, 0.0281, 0.6812], ["O", 0.5549, 0.0678, 0.8713], ["O", 0.158, 0.3645, 0.6364], ["Si", 0.1984, 0.9929, 0.8799], ["Si", 0.3608, 0.1852, 0.6818], ["Si", 0.6689, 0.8395, 0.9247], ["Si", 0.8371, 0.7229, 0.8804], ["O", 0.3797, 0.8436, 0.7207], ["O", 0.029, 0.864, 0.9345], ["O", 0.9002, 0.659, 0.8539], ["O", 0.2629, 0.3498, 0.753], ["Si", 0.7442, 0.8086, 0.7519], ["Be", 0.5649, 0.4828, 0.8576], ["O", 0.6821, 0.4366, 0.7305], ["Si", 0.6397, 0.9936, 0.648], ["O", 0.3995, 0.9517, 0.7718]]}, "structure_after_r2scan": {"lattice_angstrom": [[9.228, 5.328, 0.0], [-9.228, 5.328, 0.0], [0.0, 0.0, 45.682]], "sites_fractional": [["Si", 0.9991, 0.5, 0.5984], ["Si", 0.1711, 0.837, 0.6003], ["Si", 0.0025, 0.0025, 0.6015], ["Si", 0.168, 0.3364, 0.6008], ["Si", 0.3293, 0.6635, 0.5994], ["Si", 0.3413, 0.166, 0.6009], ["Si", 0.5044, 0.4977, 0.6014], ["Si", 0.6637, 0.8345, 0.5985], ["Si", 0.4983, 0.9995, 0.5964], ["Si", 0.6723, 0.3389, 0.599], ["Si", 0.8386, 0.6785, 0.6013], ["Si", 0.8284, 0.1618, 0.6], ["C", 0.1649, 0.6664, 0.5859], ["C", 0.3344, 0.0006, 0.5845], ["C", 0.1715, 0.17, 0.5884], ["C", 0.3368, 0.5, 0.5868], ["C", 0.4958, 0.8307, 0.5851], ["C", 0.5035, 0.3333, 0.586], ["C", 0.6677, 0.6688, 0.5872], ["C", 0.8345, 0.0002, 0.5863], ["C", 0.6675, 0.1688, 0.5857], ["C", 0.8366, 0.5075, 0.5866], ["C", 0.0043, 0.8379, 0.5866], ["C", 0.997, 0.3303, 0.5867], ["Si", 0.1661, 0.6668, 0.5447], ["Si", 0.3332, 0.0001, 0.5441], ["Si", 0.168, 0.1674, 0.5458], ["Si", 0.3343, 0.4997, 0.5453], ["Si", 0.4984, 0.8318, 0.5442], ["Si", 0.5001, 0.3328, 0.5449], ["Si", 0.6669, 0.6669, 0.5453], ["Si", 0.8341, 0.0002, 0.5449], ["Si", 0.6668, 0.1674, 0.5444], ["Si", 0.8342, 0.5022, 0.5449], ["Si", 0.0007, 0.834, 0.5453], ["Si", 0.9991, 0.3319, 0.5449], ["C", 0.1667, 0.5, 0.5311], ["C", 0.3333, 0.8333, 0.5311], ["C", 0.1667, 1.0, 0.5311], ["C", 0.3333, 0.3333, 0.5311], ["C", 0.5, 0.6667, 0.5311], ["C", 0.5, 0.1667, 0.5311], ["C", 0.6667, 0.5, 0.5311], ["C", 0.8333, 0.8333, 0.5311], ["C", 0.6667, 1.0, 0.5311], ["C", 0.8333, 0.3333, 0.5311], ["C", 0.0, 0.6667, 0.5311], ["C", 0.0, 0.1667, 0.5311], ["Si", 0.1667, 0.5, 0.4897], ["Si", 0.3333, 0.8333, 0.4897], ["Si", 0.1667, 1.0, 0.4897], ["Si", 0.3333, 0.3333, 0.4897], ["Si", 0.5, 0.6667, 0.4897], ["Si", 0.5, 0.1667, 0.4897], ["Si", 0.6667, 0.5, 0.4897], ["Si", 0.8333, 0.8333, 0.4897], ["Si", 0.6667, 1.0, 0.4897], ["Si", 0.8333, 0.3333, 0.4897], ["Si", 0.0, 0.6667, 0.4897], ["Si", 0.0, 0.1667, 0.4897], ["C", 0.1667, 0.6667, 0.4758], ["C", 0.3333, 0.0, 0.4758], ["C", 0.1667, 0.1667, 0.4758], ["C", 0.3333, 0.5, 0.4758], ["C", 0.5, 0.8333, 0.4758], ["C", 0.5, 0.3333, 0.4758], ["C", 0.6667, 0.6667, 0.4758], ["C", 0.8333, 0.0, 0.4758], ["C", 0.6667, 0.1667, 0.4758], ["C", 0.8333, 0.5, 0.4758], ["C", 0.0, 0.8333, 0.4758], ["C", 0.0, 0.3333, 0.4758], ["Si", 0.1667, 0.6667, 0.4345], ["Si", 0.3333, 0.0, 0.4345], ["Si", 0.1667, 0.1667, 0.4345], ["Si", 0.3333, 0.5, 0.4345], ["Si", 0.5, 0.8333, 0.4345], ["Si", 0.5, 0.3333, 0.4345], ["Si", 0.6667, 0.6667, 0.4345], ["Si", 0.8333, 0.0, 0.4345], ["Si", 0.6667, 0.1667, 0.4345], ["Si", 0.8333, 0.5, 0.4345], ["Si", 0.0, 0.8333, 0.4345], ["Si", 0.0, 0.3333, 0.4345], ["C", 1.0, 0.5, 0.4209], ["C", 0.1667, 0.8333, 0.4209], ["C", 0.0, 0.0, 0.4209], ["C", 0.1667, 0.3333, 0.4209], ["C", 0.3333, 0.6667, 0.4209], ["C", 0.3333, 0.1667, 0.4209], ["C", 0.5, 0.5, 0.4209], ["C", 0.6667, 0.8333, 0.4209], ["C", 0.5, 1.0, 0.4209], ["C", 0.6667, 0.3333, 0.4209], ["C", 0.8333, 0.6667, 0.4209], ["C", 0.8333, 0.1667, 0.4209], ["Si", 1.0, 0.5, 0.3794], ["Si", 0.1667, 0.8333, 0.3794], ["Si", 0.0, 0.0, 0.3794], ["Si", 0.1667, 0.3333, 0.3794], ["Si", 0.3333, 0.6667, 0.3794], ["Si", 0.3333, 0.1667, 0.3794], ["Si", 0.5, 0.5, 0.3794], ["Si", 0.6667, 0.8333, 0.3794], ["Si", 0.5, 1.0, 0.3794], ["Si", 0.6667, 0.3333, 0.3794], ["Si", 0.8333, 0.6667, 0.3794], ["Si", 0.8333, 0.1667, 0.3794], ["C", 0.1667, 0.6667, 0.3656], ["C", 0.3333, 0.0, 0.3656], ["C", 0.1667, 0.1667, 0.3656], ["C", 0.3333, 0.5, 0.3656], ["C", 0.5, 0.8333, 0.3656], ["C", 0.5, 0.3333, 0.3656], ["C", 0.6667, 0.6667, 0.3656], ["C", 0.8333, 0.0, 0.3656], ["C", 0.6667, 0.1667, 0.3656], ["C", 0.8333, 0.5, 0.3656], ["C", 0.0, 0.8333, 0.3656], ["C", 0.0, 0.3333, 0.3656], ["H", 0.1667, 0.6667, 0.3422], ["H", 0.3333, 0.0, 0.3422], ["H", 0.1667, 0.1667, 0.3422], ["H", 0.3333, 0.5, 0.3422], ["H", 0.5, 0.8333, 0.3422], ["H", 0.5, 0.3333, 0.3422], ["H", 0.6667, 0.6667, 0.3422], ["H", 0.8333, 0.0, 0.3422], ["H", 0.6667, 0.1667, 0.3422], ["H", 0.8333, 0.5, 0.3422], ["H", 0.0, 0.8333, 0.3422], ["H", 0.0, 0.3333, 0.3422], ["Si", 0.0026, 0.498, 0.0016], ["Si", 0.1718, 0.8316, 0.0009], ["Si", 0.9947, 0.9997, 0.0026], ["Si", 0.1616, 0.3277, 0.0007], ["Si", 0.3318, 0.6659, 0.0008], ["Si", 0.3212, 0.1592, 0.999], ["Si", 0.4896, 0.4993, 0.9966], ["Si", 0.6687, 0.8326, 0.9973], ["Si", 0.5025, 0.0051, 0.9997], ["Si", 0.6656, 0.333, 0.001], ["Si", 0.8375, 0.6601, 0.9986], ["Si", 0.8289, 0.1661, 0.0009], ["C", 0.1688, 0.6669, 0.0155], ["C", 0.3343, 0.0014, 0.0134], ["C", 0.1638, 0.1648, 0.0156], ["C", 0.3289, 0.4983, 0.0134], ["C", 0.5013, 0.8338, 0.0117], ["C", 0.4931, 0.3324, 0.0106], ["C", 0.6657, 0.6628, 0.0103], ["C", 0.8266, 0.9968, 0.0141], ["C", 0.6646, 0.167, 0.0156], ["C", 0.8331, 0.4971, 0.0145], ["C", 0.0006, 0.8318, 0.0127], ["C", 0.9977, 0.3289, 0.0143], ["Si", 0.1674, 0.6668, 0.0558], ["Si", 0.3338, 0.0008, 0.0549], ["Si", 0.1666, 0.1666, 0.0558], ["Si", 0.3324, 0.4995, 0.0549], ["Si", 0.5007, 0.8338, 0.0543], ["Si", 0.4981, 0.3333, 0.0539], ["Si", 0.6663, 0.6656, 0.0537], ["Si", 0.8311, 0.9991, 0.0552], ["Si", 0.6664, 0.1667, 0.0557], ["Si", 0.8333, 0.4993, 0.0553], ["Si", 0.0001, 0.8326, 0.0547], ["Si", 0.9994, 0.3321, 0.0553], ["C", 0.1667, 0.5, 0.0688], ["C", 0.3333, 0.8333, 0.0688], ["C", 0.1667, 1.0, 0.0688], ["C", 0.3333, 0.3333, 0.0688], ["C", 0.5, 0.6667, 0.0688], ["C", 0.5, 0.1667, 0.0688], ["C", 0.6667, 0.5, 0.0688], ["C", 0.8333, 0.8333, 0.0688], ["C", 0.6667, 1.0, 0.0688], ["C", 0.8333, 0.3333, 0.0688], ["C", 0.0, 0.6667, 0.0688], ["C", 0.0, 0.1667, 0.0688], ["Si", 0.1667, 0.5, 0.1102], ["Si", 0.3333, 0.8333, 0.1102], ["Si", 0.1667, 1.0, 0.1102], ["Si", 0.3333, 0.3333, 0.1102], ["Si", 0.5, 0.6667, 0.1102], ["Si", 0.5, 0.1667, 0.1102], ["Si", 0.6667, 0.5, 0.1102], ["Si", 0.8333, 0.8333, 0.1102], ["Si", 0.6667, 1.0, 0.1102], ["Si", 0.8333, 0.3333, 0.1102], ["Si", 0.0, 0.6667, 0.1102], ["Si", 0.0, 0.1667, 0.1102], ["C", 0.1667, 0.6667, 0.124], ["C", 0.3333, 0.0, 0.124], ["C", 0.1667, 0.1667, 0.124], ["C", 0.3333, 0.5, 0.124], ["C", 0.5, 0.8333, 0.124], ["C", 0.5, 0.3333, 0.124], ["C", 0.6667, 0.6667, 0.124], ["C", 0.8333, 0.0, 0.124], ["C", 0.6667, 0.1667, 0.124], ["C", 0.8333, 0.5, 0.124], ["C", 0.0, 0.8333, 0.124], ["C", 0.0, 0.3333, 0.124], ["Si", 0.1667, 0.6667, 0.1654], ["Si", 0.3333, 0.0, 0.1654], ["Si", 0.1667, 0.1667, 0.1654], ["Si", 0.3333, 0.5, 0.1654], ["Si", 0.5, 0.8333, 0.1654], ["Si", 0.5, 0.3333, 0.1654], ["Si", 0.6667, 0.6667, 0.1654], ["Si", 0.8333, 0.0, 0.1654], ["Si", 0.6667, 0.1667, 0.1654], ["Si", 0.8333, 0.5, 0.1654], ["Si", 0.0, 0.8333, 0.1654], ["Si", 0.0, 0.3333, 0.1654], ["C", 1.0, 0.5, 0.179], ["C", 0.1667, 0.8333, 0.179], ["C", 0.0, 0.0, 0.179], ["C", 0.1667, 0.3333, 0.179], ["C", 0.3333, 0.6667, 0.179], ["C", 0.3333, 0.1667, 0.179], ["C", 0.5, 0.5, 0.179], ["C", 0.6667, 0.8333, 0.179], ["C", 0.5, 1.0, 0.179], ["C", 0.6667, 0.3333, 0.179], ["C", 0.8333, 0.6667, 0.179], ["C", 0.8333, 0.1667, 0.179], ["Si", 1.0, 0.5, 0.2205], ["Si", 0.1667, 0.8333, 0.2205], ["Si", 0.0, 0.0, 0.2205], ["Si", 0.1667, 0.3333, 0.2205], ["Si", 0.3333, 0.6667, 0.2205], ["Si", 0.3333, 0.1667, 0.2205], ["Si", 0.5, 0.5, 0.2205], ["Si", 0.6667, 0.8333, 0.2205], ["Si", 0.5, 1.0, 0.2205], ["Si", 0.6667, 0.3333, 0.2205], ["Si", 0.8333, 0.6667, 0.2205], ["Si", 0.8333, 0.1667, 0.2205], ["C", 0.1667, 0.6667, 0.2343], ["C", 0.3333, 0.0, 0.2343], ["C", 0.1667, 0.1667, 0.2343], ["C", 0.3333, 0.5, 0.2343], ["C", 0.5, 0.8333, 0.2343], ["C", 0.5, 0.3333, 0.2343], ["C", 0.6667, 0.6667, 0.2343], ["C", 0.8333, 0.0, 0.2343], ["C", 0.6667, 0.1667, 0.2343], ["C", 0.8333, 0.5, 0.2343], ["C", 0.0, 0.8333, 0.2343], ["C", 0.0, 0.3333, 0.2343], ["H", 0.1667, 0.6667, 0.2577], ["H", 0.3333, 0.0, 0.2577], ["H", 0.1667, 0.1667, 0.2577], ["H", 0.3333, 0.5, 0.2577], ["H", 0.5, 0.8333, 0.2577], ["H", 0.5, 0.3333, 0.2577], ["H", 0.6667, 0.6667, 0.2577], ["H", 0.8333, 0.0, 0.2577], ["H", 0.6667, 0.1667, 0.2577], ["H", 0.8333, 0.5, 0.2577], ["H", 0.0, 0.8333, 0.2577], ["H", 0.0, 0.3333, 0.2577], ["O", 0.2127, 0.1583, 0.676], ["Be", 0.1103, 0.2827, 0.8147], ["Si", 0.8509, 0.7567, 0.6707], ["O", 0.4817, 0.9061, 0.8239], ["O", 0.2448, 0.5158, 0.9161], ["O", 0.3744, 0.6168, 0.7567], ["O", 0.8386, 0.3832, 0.6862], ["Si", 0.9527, 0.6787, 0.9339], ["O", 0.2541, 0.1404, 0.8686], ["O", 0.5221, 0.675, 0.9167], ["O", 0.8353, 0.8929, 0.7807], ["O", 0.6657, 0.9654, 0.913], ["O", 0.2644, 0.8979, 0.8566], ["O", 0.3704, 0.1464, 0.6356], ["O", 0.8386, 0.6092, 0.9078], ["O", 0.8057, 0.6071, 0.6871], ["Si", 0.2678, 0.2845, 0.8535], ["Si", 0.672, 0.1813, 0.9514], ["O", 0.1627, 0.3064, 0.9647], ["Be", 0.344, 0.9871, 0.6463], ["O", 0.8102, 0.8331, 0.9077], ["Be", 0.24, 0.1004, 0.8035], ["Si", 0.8177, 0.0081, 0.8015], ["O", 0.7885, 0.1385, 0.6367], ["O", 0.1909, 0.9328, 0.8051], ["O", 0.1267, 0.3088, 0.8524], ["O", 0.501, 0.9932, 0.6337], ["Be", 0.0839, 0.0289, 0.6639], ["O", 0.4124, 0.4342, 0.8653], ["Be", 0.5668, 0.2769, 0.7169], ["O", 0.9975, 0.0033, 0.6366], ["O", 0.1517, 0.5168, 0.6838], ["O", 0.9906, 0.5797, 0.7232], ["O", 0.7534, 0.8228, 0.6796], ["Be", 0.8398, 0.3943, 0.6534], ["Be", 0.6783, 0.5003, 0.7604], ["O", 0.6387, 0.6272, 0.76], ["O", 0.3818, 0.2144, 0.7197], ["Be", 0.0975, 0.7004, 0.7445], ["O", 0.5845, 0.179, 0.8062], ["O", 0.6046, 0.9622, 0.6832], ["O", 0.5319, 0.3135, 0.6802], ["Be", 0.4352, 0.9505, 0.8547], ["O", 0.8544, 0.3987, 0.8279], ["O", 0.5209, 0.6904, 0.8052], ["O", 0.8091, 0.1707, 0.9654], ["Be", 0.3526, 0.7683, 0.7531], ["O", 0.2002, 0.8584, 0.6351], ["O", 0.9986, 0.4845, 0.6358], ["Si", 0.5452, 0.0213, 0.7949], ["O", 0.6457, 0.854, 0.6336], ["O", 0.2513, 0.2396, 0.8181], ["O", 0.2694, 0.129, 0.9633], ["O", 0.7075, 0.4479, 0.7877], ["Be", 0.1625, 0.6541, 0.9541], ["O", 0.6981, 0.3614, 0.6353], ["Be", 0.5821, 0.3953, 0.6512], ["O", 0.453, 0.5067, 0.9608], ["O", 0.099, 0.4146, 0.7371], ["Si", 0.0429, 0.9077, 0.723], ["O", 0.2004, 0.8196, 0.9657], ["Si", 0.1308, 0.1508, 0.9507], ["Si", 0.2607, 0.191, 0.7443], ["Be", 0.1228, 0.545, 0.9037], ["O", 0.5765, 0.1383, 0.7206], ["O", 0.2964, 0.1175, 0.7712], ["O", 0.6701, 0.6327, 0.8697], ["Si", 0.5606, 0.8024, 0.8312], ["Si", 0.8314, 0.4991, 0.7075], ["O", 0.3253, 0.6611, 0.963], ["Be", 0.0707, 0.4854, 0.7122], ["O", 0.1, 0.0756, 0.7311], ["O", 0.0352, 0.5149, 0.9675], ["O", 0.604, 0.3722, 0.8422], ["O", 0.6705, 0.321, 0.9656], ["Be", 0.2018, 0.922, 0.9391], ["O", 0.1647, 0.4438, 0.7944], ["Be", 0.9961, 0.3079, 0.8687], ["Si", 0.6874, 0.3509, 0.8157], ["Si", 0.3777, 0.5753, 0.9388], ["O", 0.6755, 0.8312, 0.961], ["O", 0.6923, 0.0282, 0.7846], ["O", 0.1507, 0.8651, 0.7399], ["Si", 0.6963, 0.1053, 0.8922], ["O", 0.0326, 0.4807, 0.8735], ["O", 0.8543, 0.1855, 0.8781], ["Be", 0.6761, 0.8693, 0.7002], ["O", 0.1093, 0.6464, 0.8242], ["Be", 0.2641, 0.9506, 0.7729], ["O", 0.0186, 0.8842, 0.88], ["O", 0.0874, 0.1129, 0.9175], ["Be", 0.1489, 0.5853, 0.7962], ["O", 0.0182, 0.8839, 0.6858], ["O", 0.7349, 0.9193, 0.8315], ["O", 0.8845, 0.7904, 0.7344], ["Be", 0.5057, 0.634, 0.775], ["O", 0.0867, 0.6466, 0.9231], ["O", 0.9899, 0.0253, 0.9679], ["Si", 0.9701, 0.5401, 0.8465], ["O", 0.2986, 0.643, 0.635], ["O", 0.6767, 0.8616, 0.7326], ["O", 0.5251, 0.0359, 0.9641], ["Be", 0.5143, 0.6261, 0.8783], ["Be", 0.178, 0.8218, 0.8274], ["O", 0.9673, 0.1516, 0.8054], ["O", 0.1843, 0.6796, 0.7681], ["Be", 0.9864, 0.9444, 0.9121], ["Si", 0.224, 0.4558, 0.7599], ["O", 0.6868, 0.2104, 0.9173], ["Si", 0.4805, 0.9862, 0.7056], ["O", 0.8498, 0.7052, 0.6369], ["O", 0.8565, 0.6387, 0.9638], ["O", 0.4886, 0.734, 0.8618], ["Si", 0.161, 0.5031, 0.6504], ["O", 0.2779, 0.9786, 0.9104], ["O", 0.5206, 0.48, 0.636], ["O", 0.3754, 0.0212, 0.6815], ["O", 0.5615, 0.0554, 0.8712], ["O", 0.1591, 0.3606, 0.6363], ["Si", 0.2053, 0.9778, 0.88], ["Si", 0.3668, 0.1795, 0.6825], ["Si", 0.6753, 0.8317, 0.9252], ["Si", 0.844, 0.7114, 0.8807], ["O", 0.3888, 0.8344, 0.7209], ["O", 0.0332, 0.8549, 0.9343], ["O", 0.9092, 0.6468, 0.8547], ["O", 0.2828, 0.3415, 0.7559], ["Si", 0.7563, 0.7987, 0.7521], ["Be", 0.5722, 0.4717, 0.8577], ["O", 0.6934, 0.4287, 0.7302], ["Si", 0.6434, 0.9899, 0.6482], ["O", 0.4103, 0.9367, 0.7724]]}, "definitions": "The barrier for holes is the channel's valence edge less the insulator's, and that for electrons is the insulator's conduction edge less the channel's. By our own rule, the glass's valence edge passes over one filled level for every 20 anions, which in oxides usually puts it 0.2 to 0.7 eV under the highest, and with nitrogen can put it further. Its conduction edge passes over up to as many empty levels that are spread over fewer than ten atoms.", "run_times": ["r²SCAN and HSE06 on the channel's crystal (8 atoms): 8 s on 16 vCPUs (Intel Xeon).", "melt, quench and vibrations of the glass with PET-MAD, 6 runs (130 atoms): 3,384 to 3,526 s each on 4 vCPUs (AMD EPYC).", "r²SCAN relaxation of the glass in the DFT code, 6 runs (130 atoms): 120 to 765 s each on 16 vCPUs (AMD EPYC, Intel Xeon).", "levels of the glass in the DFT code, once with HSE06 and twice with dielectric-dependent PBE0, 6 runs (130 atoms): 273 to 659 s each on 16 vCPUs (AMD EPYC, Intel Xeon).", "melt and quench of the insulator on the channel with PET-MAD, 10 runs (300 atoms): 1,298 to 2,126 s each on 16 vCPUs (AMD EPYC).", "r²SCAN relaxation of the stack in the DFT code, 10 runs (396 atoms): 150 to 310 s each on 16 vCPUs (AMD EPYC, Intel Xeon)."]}